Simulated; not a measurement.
{"material": "amorphous SiO₂/largely crystalline HfO₂ with an oxide layer of 75% V and 25% Ta", "family": "dipole layers between amorphous silica and largely crystalline hafnia", "design": {"dopant": "Ta", "codopant": "V", "share": 75}, "added_cations_1e14_per_cm2": {"Ta": 1.81, "V": 5.44}, "method": "Learned potentials made this structure. NEP89 quenched the two films, and PET-MAD relaxed them, and then, with every mass set to 25 u, melted the middle of the stack at 5000 K, held it at 3200 K for 4.5 ps, cooled it to 1400 K in 9 ps and then to 100 K, and relaxed it. r²SCAN at 500 eV (PAW, Γ point, dipole correction) then relaxed it for up to 12 steps, towards 0.12 eV/Å. Atoms tagged 0 stayed where the potentials put them, and those tagged 2 moved as one body. The undoped stacks' and crystalline oxides' values were calculated beforehand in the DFT code, with the same PAW files. A threshold shift is the vacuum step of a blank, which is the same stack with a layer of HfO₂, less this stack's.", "check_against_measurements": "This method missed its check: for six elements, differences between mean shifts were 0.32 V off, where 0.25 was allowed and predicting no change gives 0.44. That supports a large change's direction, and not its size. The other quantities are unchecked. No measured shift was compared for V.", "limits": "There is no silicon channel, gate metal or fixed charge, and the layer was put at the interface by hand. The potentials have no explicit long-range electrostatics. PET-MAD's energies favour large dipoles more than r²SCAN's do, so it probably exaggerates differences between layers. The slab's free faces can set its gap. The melt's height is fixed by an assumed volume for each oxide, which the added thickness mostly repeats.", "note": "This is one small glass. Its step scatters from glass to glass by 0.6 to 1.2 V, depending on the layer, so only the mean of many is a prediction. A state's shares are as the DFT code divides it among the atoms, and another division would give other shares.", "zero_of_the_shifts": "The blank only adds HfO₂ to HfO₂, which should shift nothing, yet its vacuum step lies 0.26 ± 0.05 V from that of the stack with no layer, for an unknown cause. So the zero of these shifts is unsure by about that much, and those from the blank were mostly more negative than the measured ones.", "threshold_shift_of_all_cells_V": {"mean": -0.383, "standard_error": 0.068, "cells": 124, "mean_from_the_stack_with_no_layer": -0.123}, "r2SCAN": {"vacuum_step_hafnia_less_silica_eV": -0.541, "slab_gap_eV": 1.462, "highest_filled_state_shares": {"O": 0.95, "Si": 0.0, "Hf": 0.05, "V": 0.0, "Ta": 0.0}, "lowest_empty_state_shares": {"O": 0.25, "Si": 0.0, "Hf": 0.03, "V": 0.71, "Ta": 0.0}, "threshold_shift_V": -1.162, "largest_force_left_eV_per_angstrom": 0.109, "dopants": {"Ta": {"effective_coordination_number": 4.91, "oxygen_bond_angstrom": 1.936, "share_of_its_oxygens_on_Si": 0.3, "share_of_its_oxygens_on_Hf": 0.4}, "V": {"effective_coordination_number": 3.94, "oxygen_bond_angstrom": 1.725, "share_of_its_oxygens_on_Si": 0.2, "share_of_its_oxygens_on_Hf": 0.6}}, "Si_O_Si_bridges": 43, "oxygens_on_one_Si": 10, "O_O_bonds": 0}, "structure_from_the_learned_potentials": {"cell_angstrom": [10.5, 10.5, 30.0], "elements": "O O O O O Si Si Si Si O Si Si O O O O O O O O Si Si O O Si Si O O O O Si O O Si Si O O Si O O Si Si Si Si O Si O O O O O O Si Si O O O Si O O O O O Si O O O O O Si O O Hf O Hf Hf Hf Hf O O O O O O O O O O O Hf O O O O O O O O O O O O O O Hf Hf Hf O O O O O Hf Hf Hf O O O O O Hf Hf Hf Hf Hf Hf O Hf O Hf Hf O O O O O Hf Hf O O Hf O O O O O O V Ta O O O V O V O O O O O Ta V O O O O V V O O O O", "tags": "0110100111100100111001010110001111000011111110111000011100000000001110012211112111212112212221211212122112122121212112121221222211221111212221121111111111111111111111111111", "positions_angstrom": [[1.5, 6.109, 8.616], [0.292, 2.054, 11.476], [10.29, 9.949, 11.758], [9.453, 1.032, 5.289], [0.209, 7.54, 12.561], [4.208, 8.184, 6.294], [9.647, 2.476, 6.084], [9.659, 7.724, 13.749], [0.621, 8.597, 11.414], [4.434, 10.167, 11.023], [7.841, 4.857, 9.501], [3.072, 6.487, 8.482], [7.533, 4.379, 7.985], [8.148, 7.538, 13.149], [8.498, 3.562, 5.67], [2.8, 2.696, 7.608], [2.213, 1.557, 9.864], [8.773, 4.903, 16.362], [4.059, 9.664, 13.418], [9.347, 2.106, 7.647], [7.524, 4.675, 6.398], [9.276, 6.448, 16.276], [7.769, 8.031, 7.727], [2.499, 3.46, 11.742], [6.704, 9.218, 7.757], [10.498, 6.697, 8.954], [5.852, 8.113, 14.524], [3.265, 4.152, 5.523], [8.193, 6.123, 6.014], [9.105, 8.671, 5.487], [1.892, 2.022, 11.368], [6.246, 2.792, 12.45], [9.287, 0.6, 9.752], [7.218, 2.286, 11.294], [9.963, 10.041, 5.8], [0.976, 9.902, 5.281], [5.645, 8.907, 6.572], [2.952, 1.328, 8.472], [6.446, 1.256, 10.309], [8.268, 3.425, 14.345], [5.166, 6.162, 10.771], [3.264, 10.007, 12.091], [9.71, 0.875, 11.272], [3.473, 4.358, 12.664], [9.291, 5.686, 9.485], [2.338, 2.895, 6.051], [8.39, 1.406, 12.008], [3.899, 6.658, 9.894], [5.617, 7.285, 11.887], [3.351, 7.867, 7.647], [0.69, 3.065, 5.919], [9.98, 10.101, 7.422], [4.397, 5.188, 6.162], [5.396, 0.124, 9.853], [6.016, 9.256, 9.232], [4.587, 4.952, 11.69], [5.934, 4.643, 5.958], [2.359, 10.478, 5.896], [3.961, 5.355, 7.73], [3.424, 9.337, 5.474], [2.252, 0.192, 7.528], [2.692, 1.472, 5.301], [4.458, 0.77, 8.736], [8.807, 7.499, 6.62], [10.143, 7.243, 7.484], [4.354, 6.725, 5.547], [0.219, 7.918, 10.004], [6.542, 5.745, 9.998], [7.88, 3.528, 10.442], [9.003, 0.622, 8.204], [7.481, 0.161, 7.774], [2.199, 8.912, 11.535], [3.926, 5.058, 24.291], [5.076, 3.307, 24.715], [8.005, 8.334, 20.68], [6.457, 1.775, 17.147], [0.036, 3.174, 19.407], [0.603, 10.332, 19.128], [10.326, 3.317, 24.719], [1.722, 10.266, 20.853], [1.201, 4.992, 18.96], [1.295, 3.192, 21.074], [2.634, 3.315, 24.666], [7.109, 8.49, 18.808], [5.396, 5.059, 22.902], [7.061, 0.744, 18.781], [9.18, 6.635, 20.705], [5.395, 8.56, 22.899], [10.322, 10.316, 24.714], [5.398, 10.131, 14.734], [7.88, 10.314, 24.665], [7.922, 8.564, 22.708], [5.397, 1.562, 22.896], [4.415, 0.82, 20.634], [2.631, 10.312, 24.662], [9.683, 1.21, 19.689], [9.056, 4.883, 18.875], [2.675, 1.567, 22.707], [9.106, 3.386, 20.81], [2.673, 8.566, 22.702], [7.84, 7.322, 16.332], [5.073, 10.311, 24.712], [5.071, 6.809, 24.714], [6.286, 5.506, 13.97], [5.424, 10.247, 19.457], [1.261, 10.317, 23.189], [2.848, 2.018, 20.557], [7.924, 5.063, 22.71], [10.322, 6.813, 24.715], [9.699, 8.897, 19.702], [7.879, 6.817, 24.665], [4.491, 1.04, 17.923], [6.515, 3.311, 23.19], [7.849, 1.756, 20.501], [1.264, 3.317, 23.191], [10.12, 1.296, 14.654], [6.719, 6.805, 21.099], [7.926, 1.566, 22.708], [6.948, 10.234, 21.02], [7.883, 3.314, 24.666], [0.181, 6.935, 19.395], [3.924, 8.56, 24.288], [9.174, 8.564, 24.293], [7.787, 5.041, 20.627], [6.51, 6.811, 23.19], [9.177, 5.063, 24.294], [2.63, 6.816, 24.658], [3.929, 1.56, 24.29], [1.403, 6.922, 21.054], [6.299, 3.43, 14.319], [6.512, 10.312, 23.189], [0.145, 8.566, 22.903], [10.206, 6.977, 17.431], [6.622, 3.32, 21.07], [8.246, 1.519, 16.223], [7.471, 2.988, 18.598], [9.178, 1.566, 24.294], [2.733, 8.362, 20.577], [0.147, 1.57, 22.903], [2.675, 5.061, 22.705], [1.26, 6.815, 23.186], [6.631, 5.479, 18.735], [4.468, 8.606, 19.744], [0.145, 5.065, 22.901], [2.497, 0.912, 12.364], [7.567, 10.362, 14.301], [1.558, 8.453, 18.961], [2.923, 4.964, 18.674], [9.624, 2.963, 15.604], [3.043, 5.006, 16.79], [1.671, 1.716, 18.995], [4.095, 3.51, 13.973], [6.478, 7.067, 13.401], [5.711, 1.597, 15.171], [7.584, 4.522, 17.81], [0.742, 3.865, 15.013], [1.539, 0.006, 17.238], [9.937, 6.562, 14.816], [2.601, 5.3, 13.681], [3.622, 3.627, 19.468], [2.57, 4.089, 15.251], [8.981, 0.078, 15.144], [10.215, 2.879, 17.372], [6.407, 3.742, 16.487], [2.746, 2.319, 16.012], [3.69, 10.23, 15.861], [2.977, 0.818, 16.893], [7.537, 8.817, 17.203], [3.438, 6.325, 19.346], [6.231, 9.809, 16.671], [9.841, 9.147, 14.516], [8.94, 9.719, 16.898]]}, "structure_after_r2SCAN": {"cell_angstrom": [10.5, 10.5, 30.0], "elements": "O O O O O Si Si Si Si O Si Si O O O O O O O O Si Si O O Si Si O O O O Si O O Si Si O O Si O O Si Si Si Si O Si O O O O O O Si Si O O O Si O O O O O Si O O O O O Si O O Hf O Hf Hf Hf Hf O O O O O O O O O O O Hf O O O O O O O O O O O O O O Hf Hf Hf O O O O O Hf Hf Hf O O O O O Hf Hf Hf Hf Hf Hf O Hf O Hf Hf O O O O O Hf Hf O O Hf O O O O O O V Ta O O O V O V O O O O O Ta V O O O O V V O O O O", "tags": "0110100111100100111001010110001111000011111110111000011100000000001110012211112111212112212221211212122112122121212112121221222211221111212221121111111111111111111111111111", "positions_angstrom": [[1.5, 6.109, 8.616], [0.268, 1.868, 11.523], [10.161, 9.782, 11.809], [9.453, 1.032, 5.289], [0.152, 7.395, 12.738], [4.208, 8.184, 6.294], [9.647, 2.476, 6.084], [9.603, 7.493, 13.947], [0.526, 8.433, 11.551], [4.278, 9.98, 10.906], [7.806, 4.77, 9.529], [3.072, 6.487, 8.482], [7.533, 4.379, 7.985], [8.109, 7.305, 13.301], [8.498, 3.562, 5.67], [2.8, 2.696, 7.608], [2.214, 1.554, 9.871], [8.601, 4.647, 16.568], [4.139, 9.541, 13.358], [9.347, 2.106, 7.647], [7.524, 4.675, 6.398], [9.117, 6.187, 16.485], [7.769, 8.031, 7.727], [2.405, 3.327, 11.881], [6.704, 9.218, 7.757], [10.471, 6.645, 8.962], [5.777, 7.85, 14.637], [3.265, 4.152, 5.523], [8.193, 6.123, 6.014], [9.105, 8.671, 5.487], [1.865, 1.896, 11.405], [6.24, 2.738, 12.516], [9.278, 0.537, 9.753], [7.18, 2.203, 11.344], [9.963, 10.041, 5.8], [0.976, 9.902, 5.281], [5.645, 8.907, 6.572], [2.952, 1.328, 8.472], [6.354, 1.158, 10.413], [8.143, 3.118, 14.55], [5.095, 6.031, 10.847], [3.225, 9.852, 12.094], [9.653, 0.729, 11.303], [3.366, 4.227, 12.815], [9.257, 5.617, 9.479], [2.338, 2.895, 6.051], [8.343, 1.292, 12.032], [3.893, 6.595, 9.913], [5.611, 7.12, 11.969], [3.351, 7.867, 7.647], [0.69, 3.065, 5.919], [9.98, 10.101, 7.422], [4.397, 5.188, 6.162], [5.33, 0.048, 9.865], [6.006, 9.224, 9.219], [4.41, 4.891, 11.794], [5.934, 4.643, 5.958], [2.359, 10.478, 5.896], [3.961, 5.355, 7.73], [3.424, 9.337, 5.474], [2.252, 0.192, 7.528], [2.692, 1.472, 5.301], [4.458, 0.77, 8.736], [8.807, 7.499, 6.62], [10.143, 7.243, 7.484], [4.354, 6.725, 5.547], [0.155, 7.769, 10.119], [6.468, 5.578, 10.073], [7.855, 3.411, 10.436], [9.003, 0.622, 8.204], [7.481, 0.161, 7.774], [2.106, 8.754, 11.668], [3.592, 4.863, 24.564], [4.742, 3.112, 24.988], [7.713, 8.117, 20.948], [6.301, 1.505, 17.312], [-0.272, 2.962, 19.701], [0.313, 10.145, 19.372], [9.992, 3.122, 24.992], [1.415, 10.09, 21.12], [0.897, 4.775, 19.225], [0.971, 3.028, 21.355], [2.3, 3.12, 24.939], [6.878, 8.253, 19.03], [5.062, 4.864, 23.174], [6.786, 0.493, 18.999], [8.864, 6.405, 20.896], [5.061, 8.365, 23.172], [9.988, 10.121, 24.987], [5.314, 9.864, 14.85], [7.546, 10.12, 24.938], [7.588, 8.369, 22.98], [5.063, 1.367, 23.169], [4.149, 0.729, 20.749], [2.297, 10.117, 24.935], [9.348, 0.992, 19.968], [8.729, 4.621, 19.094], [2.341, 1.372, 22.98], [8.763, 3.185, 21.061], [2.339, 8.371, 22.975], [7.688, 7.071, 16.573], [4.739, 10.116, 24.985], [4.736, 6.614, 24.987], [6.247, 5.271, 14.034], [5.145, 10.029, 19.699], [0.927, 10.122, 23.462], [2.485, 1.787, 20.852], [7.59, 4.868, 22.983], [9.988, 6.618, 24.988], [9.423, 8.69, 19.984], [7.545, 6.622, 24.938], [4.304, 0.7, 17.988], [6.18, 3.116, 23.462], [7.517, 1.545, 20.755], [0.93, 3.122, 23.464], [10.011, 1.036, 14.944], [6.416, 6.605, 21.356], [7.592, 1.371, 22.981], [6.617, 10.021, 21.271], [7.549, 3.119, 24.939], [-0.083, 6.756, 19.658], [3.589, 8.365, 24.561], [8.84, 8.369, 24.566], [7.432, 4.834, 20.877], [6.176, 6.616, 23.463], [8.843, 4.868, 24.567], [2.295, 6.621, 24.931], [3.595, 1.366, 24.563], [1.111, 6.727, 21.311], [6.189, 3.174, 14.453], [6.178, 10.117, 23.462], [-0.189, 8.371, 23.176], [10.02, 6.7, 17.671], [6.297, 3.129, 21.322], [8.107, 1.238, 16.463], [7.14, 2.742, 18.816], [8.843, 1.371, 24.567], [2.429, 8.181, 20.86], [-0.187, 1.374, 23.176], [2.34, 4.866, 22.978], [0.925, 6.62, 23.459], [6.327, 5.24, 18.915], [4.195, 8.408, 20.099], [-0.189, 4.87, 23.174], [2.49, 0.769, 12.368], [7.506, 10.152, 14.451], [1.283, 8.287, 19.227], [2.61, 4.731, 18.894], [9.469, 2.729, 15.856], [2.792, 4.67, 17.002], [1.28, 1.513, 19.32], [4.025, 3.341, 14.073], [6.435, 6.838, 13.5], [5.611, 1.326, 15.274], [7.326, 4.281, 18.032], [0.602, 3.574, 15.223], [1.51, -0.181, 17.517], [9.809, 6.32, 15.028], [2.466, 5.087, 13.879], [3.258, 3.403, 19.735], [2.433, 3.818, 15.408], [8.868, -0.184, 15.381], [9.98, 2.651, 17.636], [6.241, 3.474, 16.624], [2.684, 2.004, 16.035], [3.544, 9.825, 15.871], [2.905, 0.482, 16.902], [7.39, 8.57, 17.443], [3.135, 6.108, 19.532], [6.131, 9.542, 16.806], [9.75, 8.892, 14.758], [8.817, 9.458, 17.167]]}, "run_times": ["melt and quench of 2 cells with the learned potential PET-MAD, 64 runs (172 atoms): 4,335 to 5,712 s each on 4 vCPUs (AMD EPYC).", "r²SCAN relaxation, 128 runs (172 atoms): 114 to 1,247 s each on 16 vCPUs (AMD EPYC, Intel Xeon).", "HSE06 single point, 4 runs (172 atoms): 740 to 2,369 s each on 16 vCPUs (AMD EPYC, Intel Xeon)."]}